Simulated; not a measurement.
{"formula": "RbSmTe2", "space_group": "R-3m", "property": "large polarons", "method": {"name": "r²SCAN+rVV10, by Fröhlich's model and Feynman's solution of it, from the band masses, the Born charges and the vibrations at Γ, with the response to a field in r²SCAN", "program": "our DFT code", "known_error": "In our tests on six simple semiconductors and halides, the electrons' coupling lay within 20% of the value that follows from measurements in five (listed by Devreese, arXiv:cond-mat/0004497) and was half of it in CuCl (whose measured phonon we took from memory), and holes, edges of d or f bands and compounds of Pb, Bi or Po weren't tested; none of those tests used our PAW files with 4f in the core."}, "notes": ["Spin–orbit coupling is left out. Where an edge is made of the levels of Te, other than s levels, it can change that carrier's mass severalfold, and the other values change with the mass.", "With 4f held in the core, the band edges are those of the other electrons, and the real crystal may have a 4f level between them.", "Masses are in electron masses, at the polar phonons' energy from each band edge, and α is the Fröhlich coupling. The model leaves out short-range forces, which can trap a carrier whatever its α.", "Here k is in the reciprocal vectors of the cell that is given.", "The remaining notes are on the crystal's structure and ground state.", "Sm is calculated as trivalent, with its 4f electrons held in the core, so their moment and levels are left out. Its PAW file is pslibrary's, regenerated with an added f projector that was set by agreement with VASP.", "Sm's empty 4f level may really lie below the conduction band, and narrow the gap.", "The gap in r²SCAN+rVV10 is typically 20 to 30% too narrow, by our tests.", "With spin–orbit coupling a gap in r²SCAN+rVV10 is usually too narrow, so it needn't be nearer the real one than the gap without.", "The ground state's values with spin–orbit coupling are our DFT code's without it, plus the changes that VASP finds in r²SCAN, since our DFT code can't add it with our PAW files that hold 4f electrons in the core."], "caution": "The crystal's structure or ground state is in some doubt; see the notes after the results.", "structure": {"cell": {"a": 4.555, "c": 25.334}, "sites": [["Rb", "3a", 0, 0, 0], ["Sm", "3b", 0, 0, 0.5], ["Te", "6c", 0, 0, 0.2352]], "relaxed_in": "r²SCAN+rVV10", "starting_structure": "a calculated one from the Materials Project"}, "values": {"electron_frohlich_coupling": 1.69, "electron_polaron_binding_meV": 32, "electron_polaron_mass_m_e": 0.68, "hole_frohlich_coupling": 1.64, "hole_polaron_binding_meV": 31, "hole_polaron_mass_m_e": 0.66, "mean_longitudinal_polar_phonon_meV": 19}, "ground_state": {"method": "r²SCAN+rVV10", "program": "our DFT code", "energy_above_hull_meV_per_atom": 0, "magnetic_order_without_4f_moments": "none"}, "notes_on_the_results": {"notes": ["ε∞ is 5.95 and ε₀ is 12.2, and 1/ε∞ − 1/ε₀, as a mean over directions, is 0.0849. The longitudinal polar modes that screen most lie between 16 and 20 meV.", "Electrons, at the zone-boundary point k = (0, 0.5, 1): the conductivity mass is 0.46, and α uses ⟨√m⟩² = 0.54. Summed over the polar modes, α is 1.69, and with a mean phonon of 19 meV the length √(ħ/2mω) is 19.5 Å. The polaron is bound by 32.1 meV, and its mass is 0.68. With the band's anisotropy, the coupling is taken to add to the polaron's mass as α = 2.00 would in a round band. By direction and band, the masses run from about 0.26 to 1.9 or more, so one mass stands for them only roughly.", "Holes, at Γ: the conductivity mass is 0.46, and α uses ⟨√m⟩² = 0.51, over 2 bands. Summed over the polar modes, α is 1.64, and with a mean phonon of 19 meV the length √(ħ/2mω) is 20.1 Å. The polaron is bound by 31.0 meV, and its mass is 0.66. With the band's anisotropy, the coupling is taken to add to the polaron's mass as α = 1.89 would in a round band. The bands' mixing, which is left out, would make the polaron heavier. By direction and band, the masses run from about 0.17 to 2.3 or more, so one mass stands for them only roughly.", "The remaining notes are on the crystal's structure and ground state.", "The ground state's band edges weren't searched for again with spin–orbit coupling, so its gap with that may be too wide."]}, "run_times": {"this_property": ["Our DFT code, r²SCAN+rVV10 finite-difference Γ-point phonons with their ground state (4 atoms, 108 k-points): 59 s on 16 vCPUs (AMD EPYC).", "Our DFT code, r²SCAN DFPT permittivity and Born charges with their ground state (4 atoms, 108 k-points, 864-point k-mesh for the field's response in a reduced basis, 1,176-point k-mesh for the sum of the electric susceptibility): 4.8 min on 4 vCPUs (AMD EPYC).", "Our DFT code, r²SCAN+rVV10 single point with band energies, 2 runs (4 atoms, 64 k-points): 11 s (bands at 56 k-points) and 15 s (bands at 98 k-points) on 4 vCPUs (Intel Xeon).", "Together these used 37 vCPU-minutes."]}}